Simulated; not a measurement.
{"step": "MoF5* + B* → MoF4* + BF*", "face": "Mo(110)", "about": "Part of a network of reactions for the thermal atomic layer deposition of Mo on itself. The slab was cut from the crystal at rev-vdW-DF2's lattice (a = 3.149 Å), and is 6.7 Å thick, with its lowest 50% of atoms held. In rev-vdW-DF2's tests of this slab with Cl, CO and an adatom, a finer k-mesh than the energies' moved an energy of adsorption by up to 0.03 eV (1.5%), a wider cell (where the site was the same) by 0.02 eV (0.8%), and more held layers by 0.02 eV (0.9%), where the percentages are of those energies' mean size. ", "method": "Plane-wave PAW DFT in our DFT code. rev-vdW-DF2 made the structures and vibrations, from starts that learned potentials proposed, and r²SCAN+rVV10, optB88-vdW and RPBE are single points on those structures. optB88-vdW is close kin to rev-vdW-DF2, so their agreement shows little, and RPBE has no dispersion, so it binds large fragments too weakly. A star marks what is adsorbed. Each fragment is alone in its cell on a clean face, where a film that grows is crowded and rough. Energies are electronic, with no zero-point energy unless they say so. The slab is Mo64, with its lowest 32 atoms held, in a cell of 1.12 nm² by 25 Å, with a dipole correction. Its k-mesh is 2×2 shifted for structures and 3×3 for energies, which are extrapolated from a Gaussian smearing of 0.2 eV. Each energy had a search for lower electronic states. rev-vdW-DF2's also tested for a magnet, and the other methods have spin only where it found one. Wavenumbers are with the slab held still, so by the reduced mass the stretch of a bond to one of its atoms is too low, by up to about half where that atom is much the lighter. Reactants and products are each at their lowest found, and apart, from runs that aren't among those timed here. For a metal complex that any cycle doses, a whole silane, H2, O2, O3 and N2O, that is only among the forms in which it lands from the gas. Atoms count as bonded within 1.22 times the sum of their covalent radii plus 0.1 Å, and hollows of different stacking aren't told apart.", "search": "The learned potential PET-MAD began 18 scans and 40 guesses with the bonds half made, and refined the lowest, which it also tried at 24 other places. Another learned potential climbed from 32 copies of the lowest tops. DFT tried 3 of the lowest paths, and a lower one may exist. Moves between sites and conformers are taken to be faster than the step. One calculator jumped between all these structures, which is the likely cause of any warning on its trajectory's energy.", "known_errors": ["Against 15 barriers of small molecules on Ru, Rh, Ir and NiAl, derived from measurements (three are those of functionals that match molecular beams, one of them RPBE), the mean absolute error was 0.41 eV (46% of the mean size) in rev-vdW-DF2, 0.50 (55%) in r²SCAN+rVV10, 0.35 (39%) in optB88-vdW and 0.16 (18%) in RPBE. On average rev-vdW-DF2 put the 7 from the gas 0.56 eV (77%) too low, the 5 splittings on the surface 0.29 eV (31%) too low and the 3 recombinations 0.28 eV (22%) too high. In rev-vdW-DF2, 29 differences between them of over 0.2 eV (0.87 on average) were 58% off, and 86% had the right sign. So rev-vdW-DF2 missed our pass mark (0.2 eV and 25%, with differences under 50% off and 85% right in sign). RPBE met it. Trends between faces are barely tested. No measured case had a halogen, a precursor or a large ligand, or was on Mo or a silicide.", "In all 26 whole reactions that were checked against tabulated enthalpies (of metal halides, carbonyls and RuO₄), all four methods put the way from the gaseous precursor to the film too far uphill, by a mean 1.6 to 1.9 eV a molecule (47% to 57% of the mean size). Their spread doesn't show this error, and how it's shared among the steps is unknown.", "A random 162 steps were searched again on PET-MAD alone, about three times as hard and from another seed. In rev-vdW-DF2 its top was over 0.1 eV lower (about 14% of a typical barrier) in 24, and that much higher in 11. Only 10 of the lower ones were converged saddles that lead to the products, and those were at most 0.5 eV lower.", "As a test of the program alone, VASP made r²SCAN+rVV10 single points on the same structures for 1099 steps of smaller fragments without spin. Its barriers differed from our DFT code's by a mean 0.004 eV (0.6% of their mean size), and by at most 0.03."], "outcome": "The top is a saddle that was converged on DFT's forces, with a negative curvature along its mode. DFT relaxations from its two sides gave the structures before and after it. Those could stop at 0.05 eV/Å, so either may be a shelf and no true minimum.", "top_above_the_reactants_eV": {"rev-vdW-DF2": 1.15, "r²SCAN+rVV10": 1.26, "optB88-vdW": 1.15, "RPBE": 1.18, "range": "0.11 eV, 9% of their mean size (0.11 eV without RPBE)"}, "reaction_energy_eV": {"rev-vdW-DF2": -1.0, "r²SCAN+rVV10": -0.8, "optB88-vdW": -0.99, "RPBE": -1.0, "range": "0.20 eV, 21% of their mean size (0.20 eV without RPBE)", "signs": "agree"}, "rates": {"about": "By transition-state theory, at kT/h over the highest in free energy of the top and the two sides, with no tunnelling, diffusion or count of equivalent paths. Where two fragments meet, a constant is per site, and is to be multiplied by both coverages. The adsorbate's atoms vibrate harmonically on a rigid slab, with imaginary modes and those under 50 cm⁻¹ raised to that, which understates the entropy of what is loosely bound.", "°C": [200, 300, 400], "forward": {"rev-vdW-DF2_zero_point_change_to_the_top_eV": -0.04, "rev-vdW-DF2_prefactor_over_the_top_at_300_°C_per_s": "1.1e+13", "log10_rate_constant_per_s": {"rev-vdW-DF2": [1.1, 3.3, 4.8], "r²SCAN+rVV10": [0.0, 2.4, 4.0], "optB88-vdW": [1.2, 3.3, 4.8], "RPBE": [0.9, 3.0, 4.6], "range": [1.2, 0.9, 0.8], "range_without_RPBE": [1.2, 0.9, 0.8]}}, "backward": {"rev-vdW-DF2_zero_point_change_to_the_top_eV": -0.04, "rev-vdW-DF2_prefactor_over_the_top_at_300_°C_per_s": "4.1e+12", "log10_rate_constant_per_s": {"rev-vdW-DF2": [-10.0, -6.0, -3.2], "r²SCAN+rVV10": [-8.9, -5.1, -2.5], "optB88-vdW": [-9.8, -5.9, -3.1], "RPBE": [-10.2, -6.2, -3.4], "range": [1.3, 1.1, 0.9], "range_without_RPBE": [1.1, 0.9, 0.7]}}}, "in_rev-vdW-DF2": {"apart": {"MoF5*": "Mo to 4 Mo; F to 1 Mo (×4)", "B*": "B to 4 Mo", "MoF4*": "Mo to 4 Mo; F to 1 Mo (×4)", "BF*": "B to 4 Mo"}, "along_the_path": {"before": {"eV_against_the_top_on_the_structures_mesh": -0.96, "parting_Mo1–F6_Å": 2.01, "forming_F6–B7_Å": 2.95, "bonded": "Mo to 4 Mo; F to 1 Mo (×4); B to 4 Mo"}, "top": {"eV_against_the_top_on_the_structures_mesh": 0.0, "parting_Mo1–F6_Å": 2.27, "forming_F6–B7_Å": 1.8, "bonded": "Mo to 4 Mo; F to 1 Mo (×4); B to 3 Mo"}, "after": {"eV_against_the_top_on_the_structures_mesh": -2.11, "parting_Mo1–F6_Å": 4.86, "forming_F6–B7_Å": 1.33, "bonded": "Mo to 4 Mo; F to 1 Mo (×4); B to 4 Mo"}}, "at_the_top": {"bonds_to_the_slab_Å": {"Mo1–Mo(s)": [2.67, 2.67, 2.83, 3.05], "F2–Mo(s)": [2.14], "F3–Mo(s)": [2.14], "F5–Mo(s)": [2.14], "F6–Mo(s)": [2.26], "B7–Mo(s)": [2.17, 2.17, 2.28]}, "own_bonds_Å": {"Mo1–F2": 2.03, "Mo1–F3": 2.04, "Mo1–F4": 1.91, "Mo1–F5": 2.04, "Mo1–F6": 2.27, "F6–B7": 1.8}, "bader_charge_e": -1.87, "bader_charges_e": {"Mo1": 1.68, "F2": -0.66, "F3": -0.67, "F4": -0.6, "F5": -0.67, "F6": -0.72, "B7": -0.23}, "work_function_eV": {"clean": 4.84, "with_it": 5.87}, "d_band_centre_of_the_bonded_atoms_when_clean_eV": -0.21, "moment_of_the_cell_μB": 0.85, "largest_move_of_a_slab_atom_Å": 0.17, "wavenumbers_cm-1": "381i 72 80 82 114 144 150 157 179 185 250 297 305 311 339 422 438 454 479 502 603", "structure_Å": "Mo1 0.00 0.00 2.14; F2 1.66 -1.17 2.26; F3 -1.11 -1.71 2.20; F4 -0.11 0.07 4.04; F5 1.25 1.61 2.21; F6 -1.85 1.31 2.30; B7 -3.09 2.19 1.36; Mo(s) 1.88 -1.33 0.14; Mo(s) 1.13 1.30 0.09; Mo(s) -0.85 -1.49 0.09; Mo(s) -1.57 1.11 0.06; Mo(s) -4.41 1.14 0.00; Mo(s) -2.55 3.78 0.00"}}, "run_times": ["a search for a fragment's poses with the learned potential PET-MAD (70 atoms): 391 s on 16 vCPUs (AMD EPYC).", "a search for a step's saddles with the learned potential PET-MAD (71 atoms): 2,105 s on 16 vCPUs (Intel Xeon).", "rev-vdW-DF2 search for a saddle and its ends in our DFT code, with the learned potential PET-MAD choosing the steps, 2 runs (71 atoms): 1,035 to 4,928 s each on 16 vCPUs (AMD EPYC).", "rev-vdW-DF2 relaxation of a slab in our DFT code (64 atoms): 29 s on 16 vCPUs (AMD EPYC).", "rev-vdW-DF2 single point on a slab in our DFT code, with a search for lower electronic states, 3 runs (64 to 71 atoms): 20 to 281 s each on 16 vCPUs (AMD EPYC).", "r²SCAN+rVV10 single point on a slab in our DFT code, with a search for lower electronic states, 2 runs (64 to 71 atoms): 166 to 294 s each on 16 vCPUs (AMD EPYC).", "optB88-vdW single point on a slab in our DFT code, with a search for lower electronic states, 2 runs (64 to 71 atoms): 41 to 820 s each on 16 vCPUs (AMD EPYC, Intel Xeon).", "RPBE single point on a slab in our DFT code, with a search for lower electronic states, 2 runs (64 to 71 atoms): 45 to 904 s each on 16 vCPUs (AMD EPYC, Intel Xeon).", "searches for saddles and their ends with a learned potential, and not DFT (71 atoms): 6 s on one shared H100.", "rev-vdW-DF2 force constants of an adsorbate by finite differences in our DFT code, 2 runs (71 atoms): 677 to 684 s each on 16 vCPUs (AMD EPYC)."]}